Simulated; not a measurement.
{"reaction": "[Cu(H₂O)₆]²⁺ + C₆H₅O₃⁻ ⇌ [Cu(C₆H₅O₃)(H₂O)₄]⁺ + 2 H₂O", "what": "Binding of C₆H₅O₃⁻, to give Cu(II) with 1 × maltolate, at a net charge of +1", "ligand": {"name": "maltolate", "as_a_neutral_molecule": "C₆H₆O₃", "SMILES_without_its_movable_protons,_and_with_its_donors_numbered": "Cc1occc(=[O:1])c1[O-:2]"}, "about": "An equilibrium in water at 25 °C and infinite dilution, of the sort that decides what wet etches, cleans and polishes dissolve and keep in solution. A complex here has one central atom, and is given in its lowest form found, with whatever number of bound waters that has. Ions and ligands are crossed to fill series, so many of these species would really precipitate, polymerise or react further, or form too slowly to be seen, and none of that is considered.", "series": ["Binding of C₆H₅O₃⁻, to give M(II) with 1 × maltolate, at a net charge of +1", "Binding of L, with a charge of −1, to give Cu(II) with 1 × L, at a net charge of +1", "Binding of C₆H₅O₃⁻, to give Cu(II) with n × maltolate, at a net charge of +2 − n"], "method": {"solvent": "There are two models of the water, both inside a continuum. The fuller one gives each solute 12 explicit outer waters, beyond any that are bound to its centre. The other has no outer waters. The continuum has no hydrogen bonds, and hydrates small or highly charged ions too weakly, so without outer waters a reaction that neutralises charge is often too favourable by many powers of ten.", "structures": "The learned potential OrbMol-v2, with a cheap continuum and corrections from DFT, searched the number of bound waters, the donors, the protons' places, the shape and the conformation. The lowest forms were then relaxed in B3LYP-D4 by PySCF, in C-PCM water with SMD's radii, with def2-SVP on H to F, def2-TZVP on heavier atoms (less the main groups' f functions), and diffuse functions on N, chalcogens and halogens. They were ranked by their free energy in ωB97M-V, the main method, less 8 kJ/mol for each bound water, which is our estimate of its gain from outer waters. The lowest was given outer waters, as were any close second and any likely form with one or two more bound waters, which may last only among outer ones. The lowest of those was then taken, by that method and the potential's vibrations, or by DFT's own where those were in doubt. It's used in every method. The model with no outer waters uses the form from which that cluster was begun, which needn't be its own lowest. Except under its clusters, a species is described below as it is with no outer waters.", "outer_waters": "The learned potential searched about 250 arrangements of the outer waters on that form, and B3LYP-D4 relaxed the whole of the likeliest cluster in which the solute keeps its protons and ligands. Its vibrations are from one-sided differences of DFT's forces, less the potential's estimate of their anharmonic error. A solute X has the chemical potential of X(H₂O)₁₂, less that of (H₂O)₁₂ at a twelfth of the liquid's concentration. One minimum so stands for the liquid's many arrangements. Bound waters may come off as it relaxes, which leaves more than 12 outer ones, and those further ones are subtracted at water's own chemical potential. The solute's conformation isn't searched again among the waters, so it may keep an inner hydrogen bond that they would really open. A free ligand, or an ion with only water's ligands, usually has the mean of two or three independent searches. Any CCSD(T) value with outer waters is ωB97M-V's, plus what CCSD(T) changes in the reaction without them, in which each proton is for this counted as H₃O⁺ less H₂O. There is none if a species has another form among the waters.", "free_energies": "All methods share the terms for nuclear motion: a rigid rotor with B3LYP-D4's unscaled harmonic vibrations, from differences of its forces, with Grimme's free-rotor entropy for modes under about 100 cm⁻¹. Small imaginary wavenumbers, which waters' nearly free turns often give, count as real. The terms include the spin's multiplicity and the symmetry number, which for a complex and its clusters is that of its donors on the nearest ideal polyhedron, halved if it's chiral and its ligand isn't. A linear complex has the whole molecule's, if that is larger. Other forms, conformers and orbital degeneracy aren't counted. Solutes are at 1 mol/L, and water is the pure liquid.", "energies": "Final energies are single points by PySCF, in the def2-TZVPD basis with density fitting, in SMD's continuum of water at 25 °C, with SMD18's radii for Br and I and at least 2 Å for each metal. Elements past Kr have def2's scalar-relativistic core potentials, and there is no other relativity, no spin–orbit coupling and no counterpoise correction. The second continuum is C-PCM, with 1.2 times the van der Waals radii (1.32 Å for H, and at least 2.4 Å for metals) and no surface tensions. The values in a vacuum are on the same structures. There most ions with two or more negative charges don't bind their last electrons, which only the basis holds in. Open shells are unrestricted. Several fillings of the centre's open shell were tried where its levels lie close.", "water": "With outer waters, a water molecule's chemical potential is the step from (H₂O)₁₂ to (H₂O)₁₃, by the means of about 16 searches of each. Without them, it's that of one molecule in the continuum, at 55.34 mol/L.", "properties": "Charges, spins and Wiberg's bond orders are of ωB97M-V's orbitals in SMD, in intrinsic atomic orbitals that are built on the free atoms' Hartree–Fock orbitals. The frontier levels are that calculation's too, where the lowest empty one is often a diffuse state, and the dipole is about the centre of mass.", "tests": "Of 464 species that were searched again with twice the starts, 13 came out over 14 kJ/mol lower with outer waters, which is 2.5 powers of ten in a constant, and 13 as much higher. The largest fall was 25 kJ/mol. Of 925 searches of outer waters on ions that had several, 1 ended over 25 kJ/mol above their middle one, or the lower of two. Such a stray is left out, but wouldn't be noticed in a complex with a ligand, which nearly always has only one. In 189 reactions with no outer waters, ωB97M-V/def2-QZVPPD was 2.9 kJ/mol from the main method on average (4.2% of their free energies' mean size). In 189 reactions with no outer waters, ωB97M-V by Psi4 was 0.9 kJ/mol from the main method on average (1.3% of their free energies' mean size).", "runs": "The runs below include those on rival forms, whose warnings needn't apply to the forms that are used."}, "results": [{"model": "with 12 outer waters", "equation": "[Cu(H₂O)₆]²⁺ + C₆H₅O₃⁻ ⇌ [Cu(C₆H₅O₃)(H₂O)₄]⁺ + 2 H₂O", "known_error": "Against 553 binding constants that were measured, or follow from measured constants, ωB97M-V's values with 12 outer waters were 2.5 powers of ten off on average (50% of their mean size), with a mean error of +1.8. The other methods' average misses were: PBE0-D3(BJ) 3.3, r²SCAN-D4 2.9, CCSD(T) 2.5 (on 131). Between like-charged cases that differ only in the ion or the ligand, the 2741 changes were off by 67% of their measured mean size, and 92% of the 1754 of a power of ten or more had the right sign. Within one oxidation state, the 2708 changes were off by 67% of their measured mean size, and 92% of the 1736 of a power of ten or more had the right sign. The check of ωB97M-V, whose marks were 2 powers of ten, 50% and 85%, was missed. For the 172 with a ligand that we class, like this one, as binding by two donors, the mean error was +2.3, with a standard deviation of 1.8. For the 137 with this case's charges, the mean error was +1.3, with a standard deviation of 2.0. For the 59 with this ion, the mean error was +2.8, with a standard deviation of 2.0. Too few have this ligand to give an error for those.", "scatter": "Independent searches of one solute's outer waters scatter by about 6 kJ/mol, which here is a standard deviation of about 1.3 in the value.", "log₁₀ K of binding": {"ωB97M-V": 11.5, "PBE0-D3(BJ)": 11.7, "r²SCAN-D4": 10.7}, "agreement": "The 3 methods agree in sign, and span 1.0, or 9% of ωB97M-V's value. They share the structures and the model of the water, whose errors aren't in that spread."}, {"model": "with no outer waters", "equation": "[Cu(H₂O)₆]²⁺ + C₆H₅O₃⁻ ⇌ [Cu(C₆H₅O₃)(H₂O)₄]⁺ + 2 H₂O", "known_error": "Against 553 binding constants that were measured, or follow from measured constants, ωB97M-V's values with no outer waters were 9.3 powers of ten off on average (185% of their mean size), with a mean error of +9.3. The other methods' average misses were: PBE0-D3(BJ) 10.0, r²SCAN-D4 10.1, LC-ωPBE-D3(BJ) 10.4, CCSD(T) 9.1 (on 188). Between like-charged cases that differ only in the ion or the ligand, the 2741 changes were off by 121% of their measured mean size, and 93% of the 1754 of a power of ten or more had the right sign. Within one oxidation state, the 2708 changes were off by 120% of their measured mean size, and 93% of the 1736 of a power of ten or more had the right sign. The check of ωB97M-V, whose marks were 2 powers of ten, 50% and 85%, was missed. For the 172 with a ligand that we class, like this one, as binding by two donors, the mean error was +9.8, with a standard deviation of 4.6. For the 137 with this case's charges, the mean error was +7.7, with a standard deviation of 4.2. For the 59 with this ion, the mean error was +9.6, with a standard deviation of 5.4. Too few have this ligand to give an error for those.", "log₁₀ K of binding": {"ωB97M-V": 19.8, "PBE0-D3(BJ)": 19.9, "r²SCAN-D4": 20.6, "LC-ωPBE-D3(BJ)": 21.2}, "agreement": "The 4 methods agree in sign, and span 1.4, or 7% of ωB97M-V's value. They share the structures and the model of the water, whose errors aren't in that spread.", "in_another_continuum": {"ωB97M-V in C-PCM": 25.8}}], "free_energy's_parts_kJ_per_mol": {"ωB97M-V energy in a vacuum": -980.7, "ωB97M-V SMD solvation": 882.4, "B3LYP-D4 nuclear motion, with spin and symmetry": -14.8, "total with no outer waters": -113.1, "ωB97M-V change to the model with outer waters": 47.4, "total with 12 outer waters": -65.7}, "species": [{"species": "[Cu(H₂O)₆]²⁺", "spin": "doublet", "spins_tried": ["doublet"], "ωB97M-V_⟨S²⟩": 0.751, "coordination_number": 6, "shape": "octahedral", "bonds_to_the_centre": [{"donor": "H₂O", "B3LYP-D4_lengths_Å": [2.022, 2.025, 2.027, 2.028, 2.302, 2.309], "ωB97M-V_bond_orders": [0.18, 0.18, 0.18, 0.18, 0.07, 0.07]}], "ωB97M-V_charges_e": {"Cu": 1.49, "H₂O, on average": 0.09}, "ωB97M-V_spin_on_the_centre": 0.81, "most_positive_proton": {"on": "O", "ωB97M-V_charge_e": 0.442, "B3LYP-D4_bond_length_Å": 0.973}, "ωB97M-V_levels_eV": {"highest filled": -11.1, "lowest empty": -1.126}, "ωB97M-V_dipole_D": 3.8, "ωB97M-V_SMD_solvation_energy_kJ_per_mol": -919.8, "B3LYP-D4_zero_point_energy_kJ_per_mol": 385.2, "B3LYP-D4_symmetric_stretch_of_the_bonds_to_the_centre_cm⁻¹": 373, "symmetry_number": 24, "searched": {"relaxations by the learned potential": 264, "constitutions ranked by DFT": 8, "forms that DFT began to relax": 6}, "other_forms": [{"form": "[Cu(H₂O)₅]²⁺", "spin": "doublet", "shape": "square pyramidal", "donors": {"H₂O": 5}, "free_energy_above_it_with_no_outer_waters_kJ_per_mol": {"ωB97M-V": 5.5, "PBE0-D3(BJ)": 2.9, "r²SCAN-D4": 5.8, "LC-ωPBE-D3(BJ)": -0.2}}, {"form": "[Cu(H₂O)₄]²⁺", "spin": "doublet", "shape": "square planar", "donors": {"H₂O": 4}, "free_energy_above_it_with_no_outer_waters_kJ_per_mol": {"ωB97M-V": 33.1, "PBE0-D3(BJ)": 29.0, "r²SCAN-D4": 35.6, "LC-ωPBE-D3(BJ)": 23.6}}], "its_clusters_with_outer_waters": [{"hydrogen_bonds_given_to_the_outer_waters": 12, "hydrogen_bonds_taken_from_them": 5, "ωB97M-V_charge_on_them_e": 0.58, "B3LYP-D4_bonds_to_the_centre_Å": {"H₂O": [2.018, 2.023, 2.03, 2.035, 2.403, 2.435]}, "ωB97M-V_chemical_potential_less_that_with_no_outer_waters_kJ_per_mol": -25.5}, {"hydrogen_bonds_given_to_the_outer_waters": 12, "hydrogen_bonds_taken_from_them": 4, "ωB97M-V_charge_on_them_e": 0.6, "B3LYP-D4_bonds_to_the_centre_Å": {"H₂O": [1.963, 1.994, 2.066, 2.082, 2.33, 2.508]}, "ωB97M-V_chemical_potential_less_that_with_no_outer_waters_kJ_per_mol": -27.8}, {"hydrogen_bonds_given_to_the_outer_waters": 12, "hydrogen_bonds_taken_from_them": 4, "ωB97M-V_charge_on_them_e": 0.62, "B3LYP-D4_bonds_to_the_centre_Å": {"H₂O": [2.004, 2.019, 2.022, 2.033, 2.425, 2.428]}, "ωB97M-V_chemical_potential_less_that_with_no_outer_waters_kJ_per_mol": -25.9}]}, {"species": "C₆H₅O₃⁻", "spin": "singlet", "ωB97M-V_most_negative_donor's_charge_e": -0.86, "ωB97M-V_levels_eV": {"highest filled": -7.377, "lowest empty": 1.09}, "ωB97M-V_dipole_D": 13.27, "ωB97M-V_SMD_solvation_energy_kJ_per_mol": -294.1, "B3LYP-D4_zero_point_energy_kJ_per_mol": 259.9, "symmetry_number": 1, "searched": {"relaxations by the learned potential": 132, "constitutions ranked by DFT": 1, "forms that DFT began to relax": 4}, "its_clusters_with_outer_waters": [{"hydrogen_bonds_given_to_the_outer_waters": 0, "hydrogen_bonds_taken_from_them": 5, "ωB97M-V_charge_on_them_e": -0.43, "ωB97M-V_chemical_potential_less_that_with_no_outer_waters_kJ_per_mol": -22.9}, {"hydrogen_bonds_given_to_the_outer_waters": 0, "hydrogen_bonds_taken_from_them": 5, "ωB97M-V_charge_on_them_e": -0.38, "ωB97M-V_chemical_potential_less_that_with_no_outer_waters_kJ_per_mol": -21.8}, {"hydrogen_bonds_given_to_the_outer_waters": 0, "hydrogen_bonds_taken_from_them": 5, "ωB97M-V_charge_on_them_e": -0.41, "ωB97M-V_chemical_potential_less_that_with_no_outer_waters_kJ_per_mol": -21.7}]}, {"species": "[Cu(C₆H₅O₃)(H₂O)₄]⁺", "spin": "doublet", "spins_tried": ["doublet"], "ωB97M-V_⟨S²⟩": 0.752, "coordination_number": 6, "shape": "octahedral", "opposite_each_other": ["H₂O and H₂O", "H₂O and carbonyl O of C₆H₅O₃", "H₂O and phenolic O of C₆H₅O₃"], "bonds_to_the_centre": [{"donor": "phenolic O of C₆H₅O₃", "B3LYP-D4_lengths_Å": [1.942], "ωB97M-V_bond_orders": [0.27]}, {"donor": "carbonyl O of C₆H₅O₃", "B3LYP-D4_lengths_Å": [1.991], "ωB97M-V_bond_orders": [0.22]}, {"donor": "H₂O", "B3LYP-D4_lengths_Å": [2.039, 2.052, 2.42, 2.427], "ωB97M-V_bond_orders": [0.15, 0.15, 0.06, 0.06]}], "ωB97M-V_charges_e": {"Cu": 1.43, "C₆H₅O₃": -0.68, "H₂O, on average": 0.06}, "ωB97M-V_spin_on_the_centre": 0.77, "most_positive_proton": {"on": "O", "ωB97M-V_charge_e": 0.439, "B3LYP-D4_bond_length_Å": 0.972}, "ωB97M-V_levels_eV": {"highest filled": -8.369, "lowest empty": -0.376}, "ωB97M-V_dipole_D": 4.07, "ωB97M-V_SMD_solvation_energy_kJ_per_mol": -269.9, "B3LYP-D4_zero_point_energy_kJ_per_mol": 519.6, "symmetry_number": 1, "searched": {"relaxations by the learned potential": 176, "constitutions ranked by DFT": 29, "forms that DFT began to relax": 9}, "other_forms": [{"form": "[Cu(C₆H₅O₃)(H₂O)₃]⁺", "spin": "doublet", "shape": "square pyramidal", "donors": {"carbonyl O of C₆H₅O₃": 1, "phenolic O of C₆H₅O₃": 1, "H₂O": 3}, "free_energy_above_it_with_no_outer_waters_kJ_per_mol": {"ωB97M-V": -3.6, "PBE0-D3(BJ)": -6.4, "r²SCAN-D4": -3.8, "LC-ωPBE-D3(BJ)": -8.9}}, {"form": "[Cu(C₆H₅O₃)(H₂O)₂]⁺", "spin": "doublet", "shape": "square planar", "donors": {"carbonyl O of C₆H₅O₃": 1, "phenolic O of C₆H₅O₃": 1, "H₂O": 2}, "free_energy_above_it_with_no_outer_waters_kJ_per_mol": {"ωB97M-V": 1.8, "PBE0-D3(BJ)": -3.2, "r²SCAN-D4": 2.0, "LC-ωPBE-D3(BJ)": -7.9}}], "B3LYP-D4_harmonic_wavenumbers_cm⁻¹": "30 45 52 60 66 69 75 80 95 104 106 136 142 146 147 154 174 199 214 244 282 298 303 330 338 353 363 385 481 498 500 521 538 547 556 611 626 636 734 762 838 860 936 960 1033 1068 1104 1218 1279 1300 1369 1397 1414 1422 1496 1529 1568 1575 1578 1579 1600 1634 3031 3101 3166 3225 3250 3742 3743 3765 3766 3815 3818 3843 3845", "B3LYP-D4_atoms_Å": "Cu 0.000 0.000 0.000; C 2.381 -2.994 -3.090; C 2.350 -2.888 -1.609; O 3.136 -3.797 -0.977; C 3.236 -3.856 0.350; C 2.552 -3.003 1.166; C 1.708 -2.025 0.574; O 1.018 -1.173 1.246; C 1.617 -1.980 -0.869; O 0.827 -1.061 -1.400; H 3.409 -2.855 -3.467; H 2.039 -3.991 -3.414; H 1.732 -2.232 -3.537; H 3.910 -4.644 0.686; H 2.654 -3.075 2.249; O -1.998 -1.359 0.224; O -0.871 1.106 1.476; O -1.025 1.111 -1.388; O 1.742 1.677 0.111; H 2.581 1.265 -0.149; H -2.379 -1.547 -0.648; H -1.556 0.602 1.947; H -1.143 2.041 -1.132; H -0.579 1.132 -2.251; H -0.239 1.389 2.158; H -1.754 -2.230 0.573; H 1.604 2.375 -0.548", "forms_compared_with_outer_waters": {"about": "Each is from its own search, and as DFT left it. Their free energies are by ωB97M-V and the learned potential's vibrations, and are unsure by about 10 kJ/mol. ", "forms": [{"form": "[Cu(C₆H₅O₃)(H₂O)₄]⁺", "spin": "doublet", "shape": "octahedral", "donors": {"carbonyl O of C₆H₅O₃": 1, "phenolic O of C₆H₅O₃": 1, "H₂O": 4}, "free_energy_kJ_per_mol": 0}, {"form": "[Cu(C₆H₅O₃)(H₂O)₃]⁺", "spin": "doublet", "shape": "square pyramidal", "donors": {"carbonyl O of C₆H₅O₃": 1, "phenolic O of C₆H₅O₃": 1, "H₂O": 3}, "free_energy_kJ_per_mol": 12}]}, "its_clusters_with_outer_waters": [{"hydrogen_bonds_given_to_the_outer_waters": 8, "hydrogen_bonds_taken_from_them": 5, "ωB97M-V_charge_on_them_e": 0.21, "B3LYP-D4_bonds_to_the_centre_Å": {"phenolic O of C₆H₅O₃": [1.972], "carbonyl O of C₆H₅O₃": [2.019], "H₂O": [2.006, 2.015, 2.47, 2.51]}, "ωB97M-V_chemical_potential_less_that_with_no_outer_waters_kJ_per_mol": -19.1}], "the_first_cluster's_B3LYP-D4_atoms_Å": "Cu 0.000 0.000 0.000; C 2.411 -2.446 -3.557; C 2.282 -2.675 -2.096; O 2.953 -3.762 -1.646; C 2.973 -4.107 -0.359; C 2.314 -3.389 0.593; C 1.581 -2.239 0.192; O 0.917 -1.494 1.000; C 1.585 -1.887 -1.205; O 0.925 -0.787 -1.554; H 3.379 -1.968 -3.788; H 2.366 -3.402 -4.098; H 1.611 -1.787 -3.914; H 3.560 -5.007 -0.175; H 2.346 -3.698 1.638; O -1.883 -1.586 -0.207; O -0.820 0.880 1.605; O -1.024 1.294 -1.156; O 1.990 1.362 0.696; H 1.912 1.318 1.671; H -2.212 -1.626 -1.131; H -1.628 0.390 1.913; H -0.793 2.263 -1.063; H -0.943 1.067 -2.110; H -0.189 0.953 2.364; H -1.551 -2.503 -0.030; H 2.807 0.866 0.457; O 1.218 1.068 3.373; H 1.314 0.128 3.673; H 1.245 1.624 4.165; O 1.365 -1.613 3.686; H 0.603 -2.010 4.135; H 1.159 -1.677 2.722; O 2.746 0.986 -2.568; H 2.020 0.400 -2.245; H 2.470 1.879 -2.308; O 4.214 0.109 -0.388; H 3.848 0.429 -1.247; H 5.024 0.623 -0.251; O -0.794 -4.147 -2.703; H -1.418 -3.402 -2.870; H -1.167 -4.900 -3.185; O -0.467 3.877 -0.876; H 0.513 3.957 -0.734; H -0.653 4.382 -1.682; O -1.048 -4.180 0.062; H -1.861 -4.687 0.278; H -0.927 -4.285 -0.910; O 2.181 3.871 -0.291; H 2.180 2.950 0.080; H 2.795 3.847 -1.040; O -3.067 -0.548 1.975; H -3.067 -1.215 2.678; H -2.774 -1.028 1.158; O -2.435 -1.922 -2.917; H -3.290 -1.911 -3.372; H -1.894 -1.200 -3.321; O -3.394 -5.516 0.792; H -3.305 -6.481 0.851; H -4.117 -5.379 0.160; O -0.648 0.003 -3.559; H 0.062 -0.408 -3.005; H -0.236 0.258 -4.398"}], "run_times": ["a search by a learned potential (OrbMol-v2, with a cheap continuum), with single points by B3LYP-D4 in C-PCM water in PySCF, 3 runs (3 to 19 atoms): 18 to 197 s each on 8 vCPUs (AMD EPYC).", "relaxation of the likeliest forms by B3LYP-D4 in C-PCM water, in PySCF (19 atoms): 597 s on 8 vCPUs (AMD EPYC).", "a search by a learned potential (OrbMol-v2, with a cheap continuum), with single points and forces by B3LYP-D4 in C-PCM water in PySCF, 2 runs (19 to 30 atoms): 230 to 2,012 s each on 8 vCPUs (AMD EPYC, Intel Xeon).", "relaxation of the likeliest forms by B3LYP-D4 in C-PCM water, in PySCF, 2 runs (3 to 14 atoms): 17 to 146 s each on 4 vCPUs (AMD EPYC).", "vibrations by B3LYP-D4 in C-PCM water, in PySCF, 2 runs (3 to 14 atoms): 5 to 572 s each on 4 vCPUs (AMD EPYC).", "def2-TZVPD single points in PySCF, in four functionals in SMD water, and in ωB97M-V also in C-PCM and a vacuum, 9 runs (3 to 24 atoms): 11 to 1,895 s each on 4 vCPUs (AMD EPYC, Intel Xeon).", "vibrations by B3LYP-D4 in C-PCM water, in PySCF, 6 runs (13 to 27 atoms): 98 to 1,497 s each on 16 vCPUs (AMD EPYC, Intel Xeon).", "a search of outer waters by a learned potential (OrbMol-v2, with a cheap continuum), 8 runs (50 to 63 atoms): 794 to 1,440 s each on 32 vCPUs (AMD EPYC).", "relaxation with outer waters by B3LYP-D4 in C-PCM water, in PySCF, 6 runs (50 to 55 atoms): 469 to 1,663 s each on 16 vCPUs (AMD EPYC).", "vibrations with outer waters by B3LYP-D4 in C-PCM water, in PySCF, 20 runs (50 to 63 atoms): 1,047 to 4,781 s each on 32 vCPUs (AMD EPYC, Intel Xeon).", "def2-TZVPD single points in PySCF, in three functionals in SMD water, 6 runs (50 to 55 atoms): 1,235 to 1,604 s each on 16 vCPUs (AMD EPYC, Intel Xeon).", "relaxation of the likeliest forms by B3LYP-D4 in C-PCM water, in PySCF (30 atoms): 1,765 s on 16 vCPUs (AMD EPYC).", "def2-TZVPD single points in PySCF, in four functionals in SMD water, and in ωB97M-V also in C-PCM and a vacuum, 2 runs (27 to 30 atoms): 1,149 to 1,501 s each on 8 vCPUs (AMD EPYC).", "relaxation with outer waters by B3LYP-D4 in C-PCM water, in PySCF, 2 runs (60 to 63 atoms): 1,764 to 2,458 s each on 32 vCPUs (AMD EPYC).", "def2-TZVPD single points in PySCF, in three functionals in SMD water, 2 runs (60 to 63 atoms): 1,835 to 1,862 s each on 32 vCPUs (AMD EPYC)."]}